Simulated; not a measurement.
{"step": "Si(CH3)3(OC(CF3)(CHC(CF3)(O)))* → Si(CH3)2(OC(CF3)(CHC(CF3)(O)))* + CH3*", "face": "Ir(111)", "about": "Part of a network of reactions for the thermal atomic layer deposition of Ir on itself. The slab was cut from the crystal at rev-vdW-DF2's lattice (a = 3.859 Å), and is 11.1 Å thick, with its lowest 67% of atoms held. In rev-vdW-DF2's tests of this slab with Cl, CO and an adatom, a finer k-mesh than the energies' moved an energy of adsorption by up to 0.02 eV (1.0%), a wider cell (where the site was the same) by 0.05 eV (2.3%), and more held layers by 0.06 eV (2.9%), where the percentages are of those energies' mean size.", "method": "Plane-wave PAW DFT in our DFT code. rev-vdW-DF2 made the structures and vibrations, from starts that learned potentials proposed, and r²SCAN+rVV10, optB88-vdW and RPBE are single points on those structures. optB88-vdW is close kin to rev-vdW-DF2, so their agreement shows little, and RPBE has no dispersion, so it binds large fragments too weakly. A star marks what is adsorbed. Each fragment is alone in its cell on a clean face, where a film that grows is crowded and rough. Energies are electronic, with no zero-point energy unless they say so. The slab is Ir150, with its lowest 100 atoms held, in a cell of 1.61 nm² by 30 Å, with a dipole correction. Its k-mesh is 2×2 shifted for structures and 3×3 shifted for energies, which are extrapolated from a Gaussian smearing of 0.2 eV. Each energy had a search for lower electronic states. rev-vdW-DF2's also tested for a magnet, and the other methods have spin only where it found one. Wavenumbers are with the slab held still, so by the reduced mass the stretch of a bond to one of its atoms is too low, by up to about half where that atom is much the lighter. Reactants and products are each at their lowest found, and apart, from runs that aren't among those timed here. For a metal complex that any cycle doses, a whole silane, H2, O2, O3 and N2O, that is only among the forms in which it lands from the gas. Free molecules and solids were relaxed in rev-vdW-DF2 too, in cells and meshes of their own, and each method has one cutoff for them and the slab. Atoms count as bonded within 1.22 times the sum of their covalent radii plus 0.1 Å, and hollows of different stacking aren't told apart.", "search": "The learned potential PET-MAD began 18 scans and 40 guesses with the bonds half made, and refined the lowest, which it also tried at 24 other places. Another learned potential climbed from 32 copies of the lowest tops. DFT tried 1 of the lowest paths, and a lower one may exist. Moves between sites and conformers are taken to be faster than the step. One calculator jumped between all these structures, which is the likely cause of any warning on its trajectory's energy.", "known_errors": ["Against 15 barriers of small molecules on Ru, Rh, Ir and NiAl, derived from measurements (three are those of functionals that match molecular beams, one of them RPBE), the mean absolute error was 0.41 eV (46% of the mean size) in rev-vdW-DF2, 0.50 (55%) in r²SCAN+rVV10, 0.35 (39%) in optB88-vdW and 0.16 (18%) in RPBE. On average rev-vdW-DF2 put the 7 from the gas 0.56 eV (77%) too low, the 5 splittings on the surface 0.29 eV (31%) too low and the 3 recombinations 0.28 eV (22%) too high. In rev-vdW-DF2, 29 differences between them of over 0.2 eV (0.87 on average) were 58% off, and 86% had the right sign. So rev-vdW-DF2 missed our pass mark (0.2 eV and 25%, with differences under 50% off and 85% right in sign). RPBE met it. Trends between faces are barely tested. No measured case had a halogen, a precursor or a large ligand, or was on Mo or a silicide.", "A random 162 steps were searched again on PET-MAD alone, about three times as hard and from another seed. In rev-vdW-DF2 its top was over 0.1 eV lower (about 14% of a typical barrier) in 24, and that much higher in 11. Only 10 of the lower ones were converged saddles that lead to the products, and those were at most 0.5 eV lower.", "As a test of the program alone, VASP made r²SCAN+rVV10 single points on the same structures for 1099 steps of smaller fragments without spin. Its barriers differed from our DFT code's by a mean 0.004 eV (0.6% of their mean size), and by at most 0.03."], "outcome": "The top is a saddle that was converged on DFT's forces, with a negative curvature along its mode. DFT relaxations from its two sides gave the structures before and after it. Those could stop at 0.05 eV/Å, so either may be a shelf and no true minimum.", "top_above_the_reactants_eV": {"rev-vdW-DF2": 0.99, "r²SCAN+rVV10": 0.95, "optB88-vdW": 1.11, "RPBE": 1.37, "range": "0.42 eV, 38% of their mean size (0.16 eV without RPBE)"}, "top_above_the_free_molecule_eV": {"rev-vdW-DF2": -1.09, "r²SCAN+rVV10": -1.86, "optB88-vdW": -1.04, "RPBE": 2.1, "range": "3.96 eV, 260% of their mean size (0.82 eV without RPBE)", "signs": "differ, but only by RPBE's"}, "reaction_energy_eV": {"rev-vdW-DF2": -0.79, "r²SCAN+rVV10": -0.86, "optB88-vdW": -0.73, "RPBE": -0.65, "range": "0.21 eV, 28% of their mean size (0.13 eV without RPBE)", "signs": "agree"}, "rates": {"about": "By transition-state theory, at kT/h over the highest in free energy of the top and the two sides, with no tunnelling, diffusion or count of equivalent paths. Where two fragments meet, a constant is per site, and is to be multiplied by both coverages. The adsorbate's atoms vibrate harmonically on a rigid slab, with imaginary modes and those under 50 cm⁻¹ raised to that, which understates the entropy of what is loosely bound.", "°C": [200, 300, 400], "forward": {"rev-vdW-DF2_zero_point_change_to_the_top_eV": -0.04, "rev-vdW-DF2_prefactor_over_the_top_at_300_°C_per_s": "6.5e+11", "log10_rate_constant_per_s": {"rev-vdW-DF2": [1.6, 3.4, 4.7], "r²SCAN+rVV10": [2.0, 3.7, 4.9], "optB88-vdW": [0.3, 2.3, 3.7], "RPBE": [-2.5, 0.0, 1.8], "range": [4.5, 3.7, 3.1], "range_without_RPBE": [1.7, 1.4, 1.2]}}, "backward": {"rev-vdW-DF2_zero_point_change_to_the_top_eV": -0.02, "rev-vdW-DF2_prefactor_over_the_top_at_300_°C_per_s": "2.4e+11", "log10_rate_constant_per_s": {"rev-vdW-DF2": [-7.4, -4.1, -1.8], "r²SCAN+rVV10": [-7.7, -4.4, -2.1], "optB88-vdW": [-8.1, -4.7, -2.3], "RPBE": [-10.0, -6.3, -3.7], "range": [2.6, 2.2, 1.9], "range_without_RPBE": [0.7, 0.6, 0.5]}}, "from_the_gas": {"about": "Of an ideal gas that is trapped at every collision, and then either leaves or takes this step, on 15 sites a nm².", "collisions_per_site_and_s_at_10_Pa": [4800.0, 4400.0, 4000.0], "log10_chance_per_collision": {"rev-vdW-DF2": [0.0, -0.1, -0.8], "r²SCAN+rVV10": [0.0, 0.0, 0.0], "optB88-vdW": [0.0, -0.2, -1.1], "RPBE": [-31.3, -27.4, -24.6], "range": [31.3, 27.4, 24.6], "range_without_RPBE": [0.0, 0.2, 1.1]}}}, "in_rev-vdW-DF2": {"apart": {"Si(CH3)3(OC(CF3)(CHC(CF3)(O)))*": "C to 1 Ir (×3); O to 1 Ir", "CH3*": "C to 1 Ir", "Si(CH3)2(OC(CF3)(CHC(CF3)(O)))*": "Si to 1 Ir; C to 1 Ir (×3); O to 1 Ir"}, "along_the_path": {"before": {"eV_against_the_top_on_the_structures_mesh": -1.0, "parting_Si5–C10_Å": 1.86, "bonded": "C to 1 Ir (×3); O to 1 Ir"}, "top": {"eV_against_the_top_on_the_structures_mesh": 0.0, "parting_Si5–C10_Å": 2.02, "bonded": "Si to 1 Ir; C to 1 Ir (×4); O to 1 Ir (×2)"}, "after": {"eV_against_the_top_on_the_structures_mesh": -0.92, "parting_Si5–C10_Å": 2.8, "bonded": "Si to 2 Ir; C to 2 Ir; H to 1 Ir; O to 1 Ir (×2); C to 1 Ir (×3)"}}, "at_the_top": {"bonds_to_the_slab_Å": {"Si5–Ir(s)": [2.85], "C10–Ir(s)": [2.32], "O14–Ir(s)": [2.19], "C15–Ir(s)": [2.13], "C16–Ir(s)": [2.16], "C18–Ir(s)": [2.17], "O19–Ir(s)": [2.04]}, "own_bonds_Å": {"C1–Si5": 1.87, "Si5–C6": 1.88, "Si5–C10": 2.02, "Si5–O14": 1.77, "O14–C15": 1.42, "C15–C16": 1.45, "C16–C18": 1.49, "C18–O19": 1.38, "C18–C20": 1.54, "C20–F21": 1.35, "C20–F22": 1.37, "C20–F23": 1.35, "C15–C24": 1.53, "C24–F25": 1.35, "C24–F26": 1.36, "C24–F27": 1.35}, "bader_charge_e": -0.59, "bader_charges_e": {"C1": -0.72, "Si5": 2.7, "C6": -0.73, "C10": -0.67, "O14": -1.25, "C15": 0.42, "C16": -0.06, "C18": 0.5, "O19": -0.96, "C20": 1.74, "F21": -0.64, "F22": -0.62, "F23": -0.64, "C24": 1.75, "F25": -0.64, "F26": -0.62, "F27": -0.64}, "work_function_eV": {"clean": 5.75, "with_it": 5.15}, "d_band_centre_of_the_bonded_atoms_when_clean_eV": -2.13, "largest_move_of_a_slab_atom_Å": 0.27, "wavenumbers_cm-1": "221i 56 60 63 69 73 87 88 96 97 124 155 162 180 191 211 213 224 234 246 265 295 305 313 328 342 362 397 430 458 482 502 504 519 550 560 606 612 647 670 683 691 715 741 769 772 779 804 813 819 906 949 970 1041 1056 1091 1112 1142 1173 1180 1197 1211 1242 1251 1334 1339 1373 1386 1392 1405 1421 2629 2874 2909 2960 2975 3017 3039 3043 3045 3075", "structure_Å": "C1 0.00 0.00 4.39; H2 -0.40 -0.92 4.85; H3 -0.15 0.83 5.11; H4 1.08 -0.13 4.24; Si5 -0.92 0.43 2.82; C6 -2.65 1.01 3.23; H7 -3.38 0.19 3.11; H8 -3.00 1.85 2.62; H9 -2.68 1.33 4.29; C10 0.17 2.10 2.47; H11 0.25 3.08 1.93; H12 -0.45 2.45 3.32; H13 1.18 1.82 2.79; O14 -1.25 -1.16 2.12; C15 -0.87 -2.52 2.19; C16 0.46 -3.09 2.18; H17 0.53 -4.07 2.66; C18 1.76 -2.36 2.06; O19 1.57 -1.00 1.96; C20 2.74 -2.70 3.19; F21 3.91 -2.05 3.07; F22 2.21 -2.33 4.40; F23 2.98 -4.03 3.27; C24 -1.87 -3.23 3.12; F25 -1.73 -4.57 3.10; F26 -1.65 -2.83 4.41; F27 -3.16 -2.93 2.84; Ir(s) -0.38 1.58 0.27; Ir(s) -1.75 -0.77 0.02; Ir(s) -0.42 -3.19 0.22; Ir(s) 2.39 -3.09 0.12; Ir(s) 1.10 -0.71 0.00"}}, "notes": ["Si(CH3)3(OC(CF3)(CHC(CF3)(O)))* is taken as it lands from the gas, with no full bond from its Si to the slab. A form with one may be much lower, and may be the one in which it lands on another face.", "Whatever has over nine atoms other than H is in a wider cell than the rest. Each energy is taken against its own cell's clean slab.", "In RPBE the reactant lies above the free molecule at this structure, so that method's rates here mean little."], "run_times": ["a search for a fragment's poses with the learned potential PET-MAD (177 atoms): 1,980 s on 16 vCPUs (AMD EPYC).", "a search for a step's saddles with the learned potential PET-MAD (177 atoms): 4,684 s on 16 vCPUs (Intel Xeon).", "rev-vdW-DF2 search for a saddle and its ends in our DFT code, with the learned potential PET-MAD choosing the steps (177 atoms): 5,316 s on 16 vCPUs (Intel Xeon).", "rev-vdW-DF2 relaxation of a slab in our DFT code (150 atoms): 177 s on 16 vCPUs (AMD EPYC).", "a run of our DFT code that needed more memory, 2 runs (150 to 177 atoms): 260 to 860 s each on 16 vCPUs (AMD EPYC, Intel Xeon).", "rev-vdW-DF2 single point on a slab in our DFT code, with a search for lower electronic states, 2 runs (150 to 177 atoms): 827 to 962 s each on 32 vCPUs (AMD EPYC).", "r²SCAN+rVV10 single point on a slab in our DFT code, with a search for lower electronic states, 2 runs (150 to 177 atoms): 475 to 1,654 s each on 16 vCPUs (AMD EPYC, Intel Xeon).", "optB88-vdW single point on a slab in our DFT code, with a search for lower electronic states, 2 runs (150 to 177 atoms): 189 to 307 s each on 16 vCPUs (AMD EPYC).", "RPBE single point on a slab in our DFT code, with a search for lower electronic states, 2 runs (150 to 177 atoms): 123 to 251 s each on 16 vCPUs (AMD EPYC).", "rev-vdW-DF2 single point on a slab in our DFT code, with a search for lower electronic states (150 atoms): 111 s on 16 vCPUs (AMD EPYC).", "searches for saddles and their ends with a learned potential, and not DFT (177 atoms): 53 s on one shared H100.", "rev-vdW-DF2 force constants of an adsorbate by finite differences in our DFT code, 5 runs (177 atoms): 2,727 to 4,388 s each on 16 vCPUs (Intel Xeon)."]}